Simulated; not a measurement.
{"formula": "DyCo0.5Ru0.5Si", "space_group": "Pnma", "property": "random alloy", "of": {"alloy": "DyCo1-xRuxSi", "x": 0.5}, "method": {"name": "r²SCAN on a special quasirandom cell of 60 atoms, at 0 K and without the entropy of mixing", "program": "Our DFT code, and icet 4.0 for the arrangement", "known_error": "We have no test on such alloys, and in our tests on eight alloys of two metals, the mixing energy missed the measured or fitted one by 17 meV per atom on average, and by 48 in Cu–Au."}, "notes": ["The cell's spins were started in the antiferromagnetic order that was found for DyCoSi. No other start was tried, so a lower state may exist, and a real alloy's spins may be disordered. The mixing energy is taken from each end member's own lowest state, which for DyRuSi has no moments.", "All these orders and moments are of the electrons outside the 4f shells of Dy, which are held in the core. Real 4f moments add to or oppose them, and can outweigh them.", "In our tests on metals, r²SCAN made strong magnets' moments 14% too large on average, and gave moments to many that have no magnetic order, which can also shift a mixing energy.", "Dy is calculated as trivalent, with its 4f electrons held in the core, so their moment and levels are left out. Its PAW file is pslibrary's, regenerated with an added f projector that was set by agreement with VASP."], "values": {"mixing_energy_meV_per_atom": 5.1, "interaction_parameter_eV_per_shared_site": 0.061, "formation_energy_eV_per_atom": -0.787, "net_spin_moment_without_4f_moments_μB_per_atom": 0.0, "mean_sizes_of_spin_moments_in_atomic_spheres_without_4f_moments_μB": {"Co": 0.77}, "density_g_per_cm3": 8.77, "volume_Å3_per_atom": 17.08, "volume_above_vegards_law_percent": -0.1}, "structure": {"cell": {"a": 6.94, "b": 4.269, "c": 6.917}, "sites": [["Dy", "4c", 0.0181, 0.25, 0.1871], [{"Co": 0.5, "Ru": 0.5}, "4c", 0.3509, 0.25, 0.9328], ["Si", "4c", 0.194, 0.25, 0.6072]], "relaxed_in": "r²SCAN", "starting_structure": "one between the relaxed DyCoSi and DyRuSi, both begun in the structure of DyCoSi, which is a measured one from the Crystallography Open Database"}, "ground_state": {"method": "r²SCAN", "program": "our DFT code", "energy_above_hull_meV_per_atom": 30}, "notes_on_the_results": {"notes": ["Among measured and predicted phases the hull is of DyCoSi (P4/nmm) and DyRuSi (P4/nmm), and lies 25 meV per atom below the end members in this structure, from which the mixing energy is taken.", "The mixing energy takes the end members on the cell's own k-points, and would be 5.2 meV per atom with them on their usual meshes. In our tests on small cells of metals, the k-points left errors of up to 4 meV per atom in the mixing energy.", "The structure is the supercell's average, in DyCoSi's symmetry, and the atoms lie up to 0.06 Å from its sites. A learned potential took the relaxation's first steps, and DFT finished it.", "The formation energy is relative to hcp Dy (taken without spin, though weak 5d moments would lower that metal by about 20 meV per atom in r²SCAN with 4f frozen), ferromagnetic fcc Co (lower in r²SCAN than its usual form), hcp Ru and diamond Si.", "The DyCoSi on the hull lies 42 meV per atom below a measured form, which is in space group Pnma (COD 1521205).", "Holding 4f in the core leaves false steps in formation energy from one lanthanide to the next. Gd's and Lu's, with 4f in the valence, are 0.15 and 0.2 too weak on that scale. The steps are smaller in alloys. The energy above the hull mostly cancels these steps. r²SCAN puts the magnetic metals Cr, Fe and Co too low in energy beside many of their compounds, so one that has been made can seem unstable, most of all where that element is among its competing phases. In our tests, the formation energies of CoSb, Co₂P, Zr₂Co, HfCo₂, FeGe, FeSi and Cr₃Si lay about 0.1 to 0.2 eV per atom above measured ones, but those of Pt's alloys with Cr or Fe (CrPt₃, FePt, FePt₃ and Fe₃Pt) lay about as far below. A frozen 4f shell overstates the lanthanides' contraction."]}, "run_times": {"this_property": ["The learned potential PET-OMat, first guess at the structure, which DFT may not use, 2 runs (12 atoms): 8 to 9 s each on 4 vCPUs.", "Our DFT code, r²SCAN single point, 3 runs (12 atoms): from 14 s (224 k-points, light settings) to 17 s (54 k-points, spin-polarised) on 4 vCPUs (AMD EPYC), summing to 47 s.", "Our DFT code, r²SCAN single point, 26 runs (spin-polarised): from 10 s (12 atoms, 224 k-points, light settings) to 47 s (24 atoms, 112 k-points, light settings) on 16 vCPUs, summing to 9.7 min.", "Our DFT code, r²SCAN relaxation, 4 runs (12 atoms, 192 k-points, spin-polarised): from 20 s to 31 s (both of those: 6 steps) on 16 vCPUs (AMD EPYC), summing to 1.8 min.", "Our DFT code, r²SCAN single point, 2 runs (12 atoms, 224 k-points, spin-polarised, light settings): 74 s to 3.0 min each on 16 vCPUs (AMD EPYC).", "Our DFT code, r²SCAN single point with band energies (12 atoms, 450 k-points, bands at 323 k-points, spin-polarised): 27 s on 16 vCPUs (AMD EPYC).", "Our DFT code, r²SCAN single point, 8 runs (12 atoms): from 21 s (192 k-points, light settings) to 66 s (192 k-points, spin-polarised, light settings) on 4 vCPUs (Intel Xeon), summing to 5.2 min.", "Our DFT code, r²SCAN single point, 6 runs: from 7 s (12 atoms, 192 k-points, spin-polarised, light settings) to 9.1 min (60 atoms, 120 k-points, spin-polarised) on 16 vCPUs, summing to 12 min.", "Our DFT code, r²SCAN relaxation, 2 runs: 8 s (12 atoms, 180 k-points, 6 steps) and 5.8 min (60 atoms, 48 k-points, spin-polarised, 5 steps) on 16 vCPUs (AMD EPYC).", "Our DFT code, r²SCAN single point with band energies (12 atoms, 192 k-points, bands at 206 k-points): 7 s on 16 vCPUs (AMD EPYC).", "The learned potential PET-OMat, relaxations of the shaken end members, with the choice of their supercell (60 atoms): 21 s on 4 vCPUs (AMD EPYC).", "icet and the learned potential PET-OMat, search for a special quasirandom structure, and its relaxation to start DFT from (60 atoms): 27 s on 4 vCPUs (AMD EPYC).", "Together these used 9.5 vCPU-hours.", "Its runs, timed or not, include those on its pure end members."]}}